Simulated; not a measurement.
{"reaction": "[RuO₃(OH)(H₂O)]⁻ + H₂O + 2 H⁺ + 2 e⁻ ⇌ [Ru(OH)₅(H₂O)]⁻", "what": "Reduction of Ru(VI) with only water's ligands, at a net charge of −1, to Ru(IV), with a proton for each electron", "about": "An equilibrium in water at 25 °C and infinite dilution, of the sort that decides what wet etches, cleans and polishes dissolve and keep in solution. A complex here has one central atom, and is given in its lowest form found, with whatever number of bound waters that has. Ions and ligands are crossed to fill series, so many of these species would really precipitate, polymerise or react further, or form too slowly to be seen, and none of that is considered.", "series": ["Reduction of M(VI) with only water's ligands, at a net charge of −1, to M(IV), with a proton for each electron", "Reduction of Ru(VI) with only water's ligands, at a net charge of q, to Ru(IV), with a proton for each electron"], "method": {"solvent": "There are two models of the water, both inside a continuum. The fuller one gives each solute 12 explicit outer waters, beyond any that are bound to its centre. The other has no outer waters. The continuum has no hydrogen bonds, and hydrates small or highly charged ions too weakly, so without outer waters a reaction that neutralises charge is often too favourable by many powers of ten.", "structures": "The learned potential OrbMol-v2, with a cheap continuum and corrections from DFT, searched the number of bound waters, the donors, the protons' places, the shape and the conformation. The lowest forms were then relaxed in B3LYP-D4 by PySCF, in C-PCM water with SMD's radii, with def2-SVP on H to F, def2-TZVP on heavier atoms (less the main groups' f functions), and diffuse functions on N, chalcogens and halogens. They were ranked by their free energy in ωB97M-V, the main method, less 8 kJ/mol for each bound water, which is our estimate of its gain from outer waters. The lowest was given outer waters, as were any close second and any likely form with one or two more bound waters, which may last only among outer ones. The lowest of those was then taken, by that method and the potential's vibrations, or by DFT's own where those were in doubt. It's used in every method. The model with no outer waters uses the form from which that cluster was begun, which needn't be its own lowest. Except under its clusters, a species is described below as it is with no outer waters.", "outer_waters": "The learned potential searched about 250 arrangements of the outer waters on that form, and B3LYP-D4 relaxed the whole of the likeliest cluster in which the solute keeps its protons and ligands. Its vibrations are from one-sided differences of DFT's forces, less the potential's estimate of their anharmonic error. A solute X has the chemical potential of X(H₂O)₁₂, less that of (H₂O)₁₂ at a twelfth of the liquid's concentration. One minimum so stands for the liquid's many arrangements. Bound waters may come off as it relaxes, which leaves more than 12 outer ones, and those further ones are subtracted at water's own chemical potential. The solute's conformation isn't searched again among the waters, so it may keep an inner hydrogen bond that they would really open. A free ligand, or an ion with only water's ligands, usually has the mean of two or three independent searches. Any CCSD(T) value with outer waters is ωB97M-V's, plus what CCSD(T) changes in the reaction without them, in which each proton is for this counted as H₃O⁺ less H₂O. There is none if a species has another form among the waters.", "free_energies": "All methods share the terms for nuclear motion: a rigid rotor with B3LYP-D4's unscaled harmonic vibrations, from differences of its forces, with Grimme's free-rotor entropy for modes under about 100 cm⁻¹. Small imaginary wavenumbers, which waters' nearly free turns often give, count as real. The terms include the spin's multiplicity and the symmetry number, which for a complex and its clusters is that of its donors on the nearest ideal polyhedron, halved if it's chiral and its ligand isn't. A linear complex has the whole molecule's, if that is larger. Other forms, conformers and orbital degeneracy aren't counted. Solutes are at 1 mol/L, and water is the pure liquid.", "stand_ins": "So it searched again, with a closed-shell element standing in for the centre, for the forms and outer waters of [RuO₃(OH)(H₂O)]⁻, and for the forms and outer waters of [Ru(OH)₅(H₂O)]⁻. DFT relaxed both results with the real element, and the second was taken if it was clearly lower or a new form.", "energies": "Final energies are single points by PySCF, in the def2-TZVPD basis with density fitting, in SMD's continuum of water at 25 °C, with SMD18's radii for Br and I and at least 2 Å for each metal. Elements past Kr have def2's scalar-relativistic core potentials, and there is no other relativity, no spin–orbit coupling and no counterpoise correction. The second continuum is C-PCM, with 1.2 times the van der Waals radii (1.32 Å for H, and at least 2.4 Å for metals) and no surface tensions. The values in a vacuum are on the same structures. There most ions with two or more negative charges don't bind their last electrons, which only the basis holds in. Open shells are unrestricted. Several fillings of the centre's open shell were tried where its levels lie close. ", "water": "With outer waters, a water molecule's chemical potential is the step from (H₂O)₁₂ to (H₂O)₁₃, by the means of about 16 searches of each. Without them, it's that of one molecule in the continuum, at 55.34 mol/L.", "electrons": "The electron is at the standard hydrogen electrode, with H₂ gas at 1 bar calculated in the same method.", "properties": "Charges, spins and Wiberg's bond orders are of ωB97M-V's orbitals in SMD, in intrinsic atomic orbitals that are built on the free atoms' Hartree–Fock orbitals. The frontier levels are that calculation's too, where the lowest empty one is often a diffuse state, and the dipole is about the centre of mass.", "tests": "Of 464 species that were searched again with twice the starts, 13 came out over 14 kJ/mol lower with outer waters, which is 2.5 powers of ten in a constant, and 13 as much higher. The largest fall was 25 kJ/mol. Of 925 searches of outer waters on ions that had several, 1 ended over 25 kJ/mol above their middle one, or the lower of two. Such a stray is left out, but wouldn't be noticed in a complex with a ligand, which nearly always has only one. In 189 reactions with no outer waters, ωB97M-V/def2-QZVPPD was 2.9 kJ/mol from the main method on average (4.2% of their free energies' mean size). In 189 reactions with no outer waters, ωB97M-V by Psi4 was 0.9 kJ/mol from the main method on average (1.3% of their free energies' mean size).", "runs": "The runs below include those on rival forms, whose warnings needn't apply to the forms that are used."}, "results": [{"model": "with 12 outer waters", "equation": "[RuO₃(OH)(H₂O)]⁻ + H₂O + 2 H⁺ + 2 e⁻ ⇌ [Ru(OH)₅(H₂O)]⁻", "known_error": "Against 76 potentials that were measured, or follow from measured constants, ωB97M-V's values with 12 outer waters were 0.20 V off on average (34% of their mean size), with a mean error of +0.12. The other methods' average misses were: PBE0-D3(BJ) 0.19, r²SCAN-D4 0.31, CCSD(T) 0.08 (on 12). Between like-charged cases that differ only in the ion or the ligand, the 104 changes were off by 35% of their measured mean size, and 96% of the 83 of 0.2 V or more had the right sign. Within one oxidation state, the 46 changes were off by 14% of their measured mean size, and 100% of the 35 of 0.2 V or more had the right sign. The check of ωB97M-V, whose marks were 0.3 V, 50% and 85%, was passed. For the 6 with this case's charges, the mean error was +0.17, with a standard deviation of 0.39. For the 47 with only water's ligands, the mean error was +0.14, with a standard deviation of 0.27. Too few have this ion to give an error for those.", "scatter": "Independent searches of one solute's outer waters scatter by about 6 kJ/mol, which here is a standard deviation of about 0.03 in the value.", "standard potential against the hydrogen electrode, in V": {"ωB97M-V": 1.35, "PBE0-D3(BJ)": 1.06, "r²SCAN-D4": 0.76}, "agreement": "The 3 methods agree in sign, and span 0.59, or 44% of ωB97M-V's value. They share the structures and the model of the water, whose errors aren't in that spread."}, {"model": "with no outer waters", "equation": "[RuO₃(OH)(H₂O)]⁻ + H₂O + 2 H⁺ + 2 e⁻ ⇌ [Ru(OH)₅(H₂O)]⁻", "known_error": "Against 76 potentials that were measured, or follow from measured constants, ωB97M-V's values with no outer waters were 0.47 V off on average (83% of their mean size), with a mean error of +0.43. The other methods' average misses were: PBE0-D3(BJ) 0.36, r²SCAN-D4 0.27, LC-ωPBE-D3(BJ) 0.44, CCSD(T) 0.29 (on 12). Between like-charged cases that differ only in the ion or the ligand, the 104 changes were off by 29% of their measured mean size, and 99% of the 83 of 0.2 V or more had the right sign. Within one oxidation state, the 46 changes were off by 18% of their measured mean size, and 100% of the 35 of 0.2 V or more had the right sign. The check of ωB97M-V, whose marks were 0.3 V, 50% and 85%, was missed. For the 6 with this case's charges, the mean error was +0.29, with a standard deviation of 0.45. For the 47 with only water's ligands, the mean error was +0.43, with a standard deviation of 0.37. Too few have this ion to give an error for those.", "standard potential against the hydrogen electrode, in V": {"ωB97M-V": 1.14, "PBE0-D3(BJ)": 0.87, "r²SCAN-D4": 0.54, "LC-ωPBE-D3(BJ)": 1.11}, "agreement": "The 4 methods agree in sign, and span 0.60, or 53% of ωB97M-V's value. They share the structures and the model of the water, whose errors aren't in that spread.", "in_another_continuum": {"ωB97M-V in C-PCM": 1.1}}], "change_per_unit_of_pH_V": -0.059, "free_energy's_parts_kJ_per_mol, with H₂ as the reductant": {"ωB97M-V energy in a vacuum": -283.4, "ωB97M-V SMD solvation": -23.9, "B3LYP-D4 nuclear motion, with spin and symmetry": 87.8, "total with no outer waters": -219.6, "ωB97M-V change to the model with outer waters": -40.8, "total with 12 outer waters": -260.4}, "species": [{"species": "[RuO₃(OH)(H₂O)]⁻", "spin": "triplet", "spins_tried": ["triplet", "singlet"], "ωB97M-V_⟨S²⟩": 2.013, "coordination_number": 5, "shape": "trigonal bipyramidal", "opposite_each_other": ["H₂O and OH"], "bonds_to_the_centre": [{"donor": "O", "B3LYP-D4_lengths_Å": [1.746, 1.746, 1.747], "ωB97M-V_bond_orders": [1.25, 1.25, 1.26]}, {"donor": "OH", "B3LYP-D4_lengths_Å": [1.966], "ωB97M-V_bond_orders": [0.56]}, {"donor": "H₂O", "B3LYP-D4_lengths_Å": [2.252], "ωB97M-V_bond_orders": [0.19]}], "ωB97M-V_charges_e": {"Ru": 1.79, "O, on average": -0.8, "H₂O": 0.13, "OH": -0.53}, "ωB97M-V_spin_on_the_centre": 1.06, "most_positive_proton": {"on": "O", "ωB97M-V_charge_e": 0.432, "B3LYP-D4_bond_length_Å": 0.973}, "ωB97M-V_levels_eV": {"highest filled": -9.018, "lowest empty": -0.591}, "ωB97M-V_dipole_D": 7.52, "ωB97M-V_SMD_solvation_energy_kJ_per_mol": -328.4, "B3LYP-D4_zero_point_energy_kJ_per_mol": 121.7, "symmetry_number": 3, "searched": {"relaxations by the learned potential": 1188, "constitutions ranked by DFT": 41, "forms that DFT began to relax": 31}, "other_forms": [{"form": "[RuO₂(OH)₃]⁻", "spin": "triplet", "shape": "trigonal bipyramidal", "donors": {"O": 2, "OH": 3}, "free_energy_above_it_with_no_outer_waters_kJ_per_mol": {"ωB97M-V": 5.6, "PBE0-D3(BJ)": 6.0, "r²SCAN-D4": 4.1, "LC-ωPBE-D3(BJ)": 1.9}}, {"form": "[RuO₂(OH)₃]⁻", "spin": "singlet", "shape": "trigonal bipyramidal", "donors": {"O": 2, "OH": 3}, "free_energy_above_it_with_no_outer_waters_kJ_per_mol": {"ωB97M-V": 10.5, "PBE0-D3(BJ)": 17.3, "r²SCAN-D4": 13.0, "LC-ωPBE-D3(BJ)": 17.9}}], "B3LYP-D4_harmonic_wavenumbers_cm⁻¹": "62i 139 181 182 267 273 274 281 300 303 546 555 647 828 831 860 953 1574 3718 3772 3794", "B3LYP-D4_atoms_Å": "Ru 0.000 0.000 0.000; O -1.041 0.895 1.080; O 1.580 -0.487 0.561; O 0.942 1.979 -0.517; O -0.409 -0.142 -1.692; O -0.847 -1.739 0.354; H -0.772 -1.928 1.302; H 1.873 1.988 -0.234; H 0.516 2.693 -0.010", "forms_compared_with_outer_waters": {"about": "Each is from its own search, and as DFT left it. Their free energies are by ωB97M-V and B3LYP-D4's vibrations, since the learned potential's were in doubt here.", "forms": [{"form": "[RuO₃(OH)(H₂O)]⁻", "spin": "triplet", "shape": "trigonal bipyramidal", "donors": {"O": 3, "H₂O": 1, "OH": 1}, "free_energy_kJ_per_mol": 0}, {"form": "[RuO₂(OH)₃]⁻", "spin": "triplet", "shape": "trigonal bipyramidal", "donors": {"O": 2, "OH": 3}, "free_energy_kJ_per_mol": 16}, {"form": "[RuO₂(OH)₃]⁻", "spin": "singlet", "shape": "trigonal bipyramidal", "donors": {"O": 2, "OH": 3}, "free_energy_kJ_per_mol": 20}]}, "its_clusters_with_outer_waters": [{"hydrogen_bonds_given_to_the_outer_waters": 3, "hydrogen_bonds_taken_from_them": 6, "ωB97M-V_charge_on_them_e": -0.21, "B3LYP-D4_bonds_to_the_centre_Å": {"O": [1.734, 1.742, 1.768], "OH": [1.988], "H₂O": [2.165]}, "ωB97M-V_chemical_potential_less_that_with_no_outer_waters_kJ_per_mol": -9.9}, {"hydrogen_bonds_given_to_the_outer_waters": 3, "hydrogen_bonds_taken_from_them": 7, "ωB97M-V_charge_on_them_e": -0.25, "B3LYP-D4_bonds_to_the_centre_Å": {"O": [1.739, 1.74, 1.764], "OH": [1.972], "H₂O": [2.187]}, "ωB97M-V_chemical_potential_less_that_with_no_outer_waters_kJ_per_mol": -4.2}], "the_first_cluster's_B3LYP-D4_atoms_Å": "Ru 0.000 0.000 0.000; O -0.369 1.075 1.354; O 1.608 -0.651 -0.165; O 0.680 1.727 -1.114; O -1.160 -0.275 -1.259; O -0.683 -1.604 0.956; H -0.220 -1.691 1.810; H 1.134 2.335 -0.477; H -0.115 2.249 -1.440; O 0.377 -1.713 3.808; H -0.370 -1.072 3.853; H -0.016 -2.616 3.845; O 3.281 -6.625 1.189; H 2.637 -5.893 1.351; H 3.120 -7.257 1.905; O 1.527 3.090 1.104; H 0.828 2.491 1.451; H 1.155 3.983 1.179; O 2.526 -2.056 2.094; H 2.277 -1.565 1.281; H 1.814 -1.825 2.735; O 1.497 -4.578 1.617; H 0.908 -4.418 0.839; H 1.941 -3.706 1.767; O -3.202 -1.320 1.766; H -3.613 -2.191 1.864; H -2.285 -1.485 1.402; O -2.588 2.649 0.619; H -3.293 1.964 0.517; H -1.816 2.145 0.955; O -1.504 3.050 -1.829; H -1.978 2.978 -0.956; H -1.363 3.998 -1.969; O -0.221 -3.863 -0.411; H -1.044 -4.375 -0.406; H -0.441 -3.014 0.063; O -1.657 0.188 3.616; H -2.353 -0.353 3.189; H -1.187 0.578 2.841; O -4.451 0.632 0.318; H -4.053 -0.110 0.839; H -5.291 0.827 0.759; O -0.385 -4.377 3.633; H -1.253 -4.500 3.218; H 0.268 -4.528 2.904"}, {"species": "[Ru(OH)₅(H₂O)]⁻", "spin": "triplet", "spins_tried": ["triplet", "singlet"], "ωB97M-V_⟨S²⟩": 2.009, "coordination_number": 6, "shape": "octahedral", "opposite_each_other": ["H₂O and OH", "OH and OH", "OH and OH"], "bonds_to_the_centre": [{"donor": "OH", "B3LYP-D4_lengths_Å": [1.947, 1.973, 1.975, 1.991, 1.995], "ωB97M-V_bond_orders": [0.67, 0.58, 0.58, 0.55, 0.55]}, {"donor": "H₂O", "B3LYP-D4_lengths_Å": [2.201], "ωB97M-V_bond_orders": [0.22]}], "ωB97M-V_charges_e": {"Ru": 1.66, "OH, on average": -0.56, "H₂O": 0.15}, "ωB97M-V_spin_on_the_centre": 1.64, "most_positive_proton": {"on": "O", "ωB97M-V_charge_e": 0.434, "B3LYP-D4_bond_length_Å": 0.973}, "ωB97M-V_levels_eV": {"highest filled": -8.943, "lowest empty": -0.249}, "ωB97M-V_dipole_D": 10.72, "ωB97M-V_SMD_solvation_energy_kJ_per_mol": -383.1, "B3LYP-D4_zero_point_energy_kJ_per_mol": 239.0, "symmetry_number": 4, "searched": {"relaxations by the learned potential": 1181, "constitutions ranked by DFT": 44, "forms that DFT began to relax": 37}, "other_forms": [{"form": "[Ru(OH)₅]⁻", "spin": "singlet", "shape": "trigonal bipyramidal", "donors": {"OH": 5}, "free_energy_above_it_with_no_outer_waters_kJ_per_mol": {"ωB97M-V": 14.1, "PBE0-D3(BJ)": 17.1, "r²SCAN-D4": 32.0, "LC-ωPBE-D3(BJ)": 21.9}}], "B3LYP-D4_harmonic_wavenumbers_cm⁻¹": "61 151 169 189 195 197 222 232 237 249 257 280 312 337 367 418 488 490 500 540 558 584 670 793 816 854 905 949 1569 3727 3747 3771 3774 3774 3776 3804", "B3LYP-D4_atoms_Å": "Ru 0.000 0.000 0.000; O 1.046 0.954 1.337; O -1.186 -1.079 -1.508; O -1.529 1.246 0.062; O 0.883 1.102 -1.404; O -0.810 -1.038 1.498; O 1.346 -1.414 -0.297; H 1.614 1.591 0.874; H -2.133 -1.092 -1.289; H -0.919 -2.013 -1.557; H -1.388 1.962 -0.578; H 0.562 0.845 -2.282; H -1.444 -1.685 1.152; H 1.240 -2.103 0.378", "its_clusters_with_outer_waters": [{"hydrogen_bonds_given_to_the_outer_waters": 7, "hydrogen_bonds_taken_from_them": 9, "ωB97M-V_charge_on_them_e": -0.43, "B3LYP-D4_bonds_to_the_centre_Å": {"OH": [1.947, 1.981, 1.989, 1.992, 2.008], "H₂O": [2.153]}, "ωB97M-V_chemical_potential_less_that_with_no_outer_waters_kJ_per_mol": -40.1}, {"hydrogen_bonds_given_to_the_outer_waters": 5, "hydrogen_bonds_taken_from_them": 8, "ωB97M-V_charge_on_them_e": -0.42, "B3LYP-D4_bonds_to_the_centre_Å": {"OH": [1.959, 1.961, 1.992, 1.994, 2.002], "H₂O": [2.157]}, "ωB97M-V_chemical_potential_less_that_with_no_outer_waters_kJ_per_mol": -36.3}, {"hydrogen_bonds_given_to_the_outer_waters": 6, "hydrogen_bonds_taken_from_them": 9, "ωB97M-V_charge_on_them_e": -0.43, "B3LYP-D4_bonds_to_the_centre_Å": {"OH": [1.953, 1.983, 1.985, 1.993, 1.998], "H₂O": [2.153]}, "ωB97M-V_chemical_potential_less_that_with_no_outer_waters_kJ_per_mol": -40.1}], "the_first_cluster's_B3LYP-D4_atoms_Å": "Ru 0.000 0.000 0.000; O 1.330 0.775 1.193; O -1.510 -0.866 -1.267; O -1.362 1.350 0.497; O 0.617 1.137 -1.515; O -0.610 -1.181 1.505; O 1.248 -1.415 -0.632; H 1.697 1.617 0.856; H -2.414 -0.612 -0.942; H -1.492 -1.859 -1.326; H -1.118 2.234 0.160; H 0.307 0.786 -2.378; H -0.250 -0.860 2.350; H 1.120 -2.236 -0.126; O -0.042 -3.668 0.857; H -0.303 -2.780 1.240; H -0.100 -4.310 1.579; O -3.198 -1.288 2.167; H -2.238 -1.338 1.899; H -3.451 -2.185 2.431; O 3.263 1.611 -1.725; H 2.285 1.432 -1.713; H 3.636 0.787 -1.337; O -2.249 1.342 3.057; H -2.718 0.487 3.062; H -1.926 1.409 2.121; O 0.415 0.621 3.741; H -0.515 0.918 3.631; H 0.819 0.777 2.850; O -0.019 3.582 -0.783; H -0.328 4.166 -1.491; H 0.221 2.714 -1.223; O 2.548 3.321 0.361; H 1.691 3.615 -0.014; H 2.951 2.797 -0.370; O -1.351 -3.544 -1.496; H -2.196 -4.018 -1.510; H -0.931 -3.752 -0.622; O 0.753 -2.368 -3.102; H 1.011 -1.984 -2.221; H -0.016 -2.918 -2.863; O 3.884 -0.885 -0.604; H 2.910 -1.092 -0.576; H 4.147 -0.800 0.324; O -3.732 0.184 -0.127; H -3.006 0.813 0.111; H -3.766 -0.402 0.662; O -0.040 0.071 -4.077; H -1.003 0.065 -4.184; H 0.188 -0.852 -3.798"}], "run_times": ["a search by a learned potential (OrbMol-v2, with a cheap continuum), with single points by B3LYP-D4 in C-PCM water in PySCF, 5 runs (3 to 14 atoms): 18 to 213 s each on 8 vCPUs (AMD EPYC, Intel Xeon).", "relaxation of the likeliest forms by B3LYP-D4 in C-PCM water, in PySCF, 12 runs (9 to 14 atoms): 97 to 968 s each on 8 vCPUs (AMD EPYC, Intel Xeon).", "a search by a learned potential (OrbMol-v2, with a cheap continuum), with single points and forces by B3LYP-D4 in C-PCM water in PySCF, 6 runs (12 to 17 atoms): 98 to 166 s each on 8 vCPUs (AMD EPYC, Intel Xeon).", "a search by a learned potential (OrbMol-v2, with a cheap continuum and a closed-shell stand-in for the centre), with single points and forces by B3LYP-D4 in C-PCM water in PySCF, 8 runs (11 to 14 atoms): 100 to 187 s each on 8 vCPUs (AMD EPYC).", "relaxation of the likeliest forms by B3LYP-D4 in C-PCM water, in PySCF, 4 runs (3 to 11 atoms): 17 to 330 s each on 4 vCPUs (AMD EPYC, Intel Xeon).", "vibrations by B3LYP-D4 in C-PCM water, in PySCF, 6 runs (2 to 11 atoms): 5 to 223 s each on 4 vCPUs (AMD EPYC, Intel Xeon).", "def2-TZVPD single points in PySCF, in four functionals in SMD water, and in ωB97M-V also in C-PCM and a vacuum, 19 runs (2 to 14 atoms): 5 to 476 s each on 4 vCPUs (AMD EPYC, Intel Xeon).", "a search for forms with more bound waters by a learned potential (OrbMol-v2, with a cheap continuum), with single points by B3LYP-D4 in C-PCM water in PySCF (12 atoms): 37 s on 8 vCPUs (Intel Xeon).", "a search of outer waters by a learned potential (OrbMol-v2, with a cheap continuum), 9 runs (45 to 50 atoms): 565 to 1,049 s each on 32 vCPUs (AMD EPYC, Intel Xeon).", "relaxation with outer waters by B3LYP-D4 in C-PCM water, in PySCF, 18 runs (45 to 50 atoms): 754 to 1,748 s each on 16 vCPUs (AMD EPYC, Intel Xeon).", "a search of outer waters by a learned potential (OrbMol-v2, with a cheap continuum), with a closed-shell stand-in for the centre, 9 runs (45 to 50 atoms): 697 to 1,804 s each on 32 vCPUs (AMD EPYC, Intel Xeon).", "def2-TZVPD single points in PySCF, in three functionals in SMD water, 9 runs (45 to 50 atoms): 980 to 2,326 s each on 16 vCPUs (AMD EPYC, Intel Xeon).", "vibrations with outer waters by B3LYP-D4 in C-PCM water, in PySCF, 19 runs (45 to 50 atoms): 1,330 to 3,605 s each on 32 vCPUs (AMD EPYC, Intel Xeon).", "vibrations by B3LYP-D4 in C-PCM water, in PySCF (14 atoms): 196 s on 16 vCPUs (Intel Xeon).", "relaxation by B3LYP-D4 in C-PCM water, in PySCF (2 atoms): 17 s on 4 vCPUs (AMD EPYC)."]}